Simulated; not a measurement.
{"formula": "Sc8PdIn3", "space_group": "P6_3mc", "property": "electric field gradients and quadrupole couplings", "method": {"name": "r²SCAN", "program": "our DFT code", "known_error": "In our tests on 74 crystals, none a known magnet or with a U, 83 quadrupole couplings lay typically 10% from the measured ones, but small ones can be far off, and in four salts with nearly degenerate d orbitals Fe's Mössbauer splittings were mostly 1.6 to 3 times too large."}, "notes": ["The gradients are for atoms at rest. Vzz is the tensor's principal value of largest size. A coupling is the size of eQVzz/h, for the isotope's tabulated quadrupole moment Q (Stone, IAEA, INDC(NDS)-0833, 2021). A site's number counts its element's sites in the structure's order.", "Spin–orbit coupling is left out, which can move the gradients at and beside In. In our tests it moved some heavy elements' by next to nothing, and Bi's in Bi₂Se₃ by over half.", "The gradient at Pd is what is left of large parts that cancel. In our repeats of gradients over 0.3 × 10²¹ V/m² that passed our other checks, our DFT code's and VASP's sizes differed by over a quarter at 3 of 36 sites of Pd and 12 of 55 of Pt.", "The gradients are those of the magnetic state, whose order, uneven filling of the orbitals or slight distortion can give a site a gradient or an asymmetry that the structure's symmetry forbids. Where it makes a site's atoms differ, the largest is given. An NQR line leaves out the hyperfine field of that order, which would split it."], "caution": "Some of these results are doubtful; see the notes after them.", "values": {"sites": {"Sc1": {"Vzz_1e21_V_per_m2": -1.97, "asymmetry": 0.01, "isotope": "45Sc", "quadrupole_coupling_size_MHz": 10.5, "highest_NQR_line_MHz": 2.24}, "Sc2": {"Vzz_1e21_V_per_m2": -0.97, "asymmetry": 0.03, "isotope": "45Sc", "quadrupole_coupling_size_MHz": 5.15, "highest_NQR_line_MHz": 1.1}, "Sc3": {"Vzz_1e21_V_per_m2": -3.07, "asymmetry": 0.47, "isotope": "45Sc", "quadrupole_coupling_size_MHz": 16.3, "highest_NQR_line_MHz": 3.42}, "Sc4": {"Vzz_1e21_V_per_m2": -2.84, "asymmetry": 0.59, "isotope": "45Sc", "quadrupole_coupling_size_MHz": 15.1, "highest_NQR_line_MHz": 3.12}, "Pd": {"Vzz_1e21_V_per_m2": 5.29, "asymmetry": 0.0, "isotope": "105Pd", "quadrupole_coupling_size_MHz": 84.4, "highest_NQR_line_MHz": 25.3}, "In": {"Vzz_1e21_V_per_m2": 4.52, "asymmetry": 0.71, "Vzz_axis": "towards a neighbouring Sc", "isotope": "115In", "quadrupole_coupling_size_MHz": 84.3, "highest_NQR_line_MHz": 13.5}}}, "structure": {"cell": {"a": 9.866, "c": 6.407}, "sites": [["Sc", "2a", 0, 0, 0], ["Sc", "2b", "1/3", "2/3", 0.1242], ["Sc", "6c", 0.1747, 0.8253, 0.7672], ["Sc", "6c", 0.4765, 0.5235, 0.4881], ["Pd", "2b", "1/3", "2/3", 0.7166], ["In", "6c", 0.1644, 0.8356, 0.2459]], "relaxed_in": "r²SCAN", "starting_structure": "a guess, made by putting other elements into another crystal's structure, and relaxing or resizing it with learned potentials"}, "ground_state": {"method": "r²SCAN", "program": "our DFT code", "energy_above_hull_meV_per_atom": 3, "magnetic_order": "antiferromagnetic"}, "notes_on_the_results": {"notes": ["By Löwdin's projections, In's p orbital along the axis of Vzz holds 0.97 electrons, and the two across it 1.04 each on average. These counts move charge from anions to cations, so they compare only between sites with like neighbours, and to about 0.03 electron. In our tests an imbalance of under 0.2 electron followed the gradient poorly.", "At Sc1, Sc2, Sc3, Sc4 and Pd, a coarser mesh of k-points may change the gradient by up to a quarter, or by 0.04 × 10²¹ V/m² where it is small.", "The remaining notes are on the crystal's structure and ground state.", "DFT often gives a metal weak moments that the real one lacks, so this one's may not be real."]}, "run_times": {"this_property": ["Our DFT code, r²SCAN single point with electric field gradients, 2 runs (48 atoms, spin-polarised): 20 min (60 k-points) and 34 min (96 k-points) on 16 vCPUs (Intel Xeon).", "Our DFT code, r²SCAN single point (48 atoms, 144 k-points, spin-polarised): 62 min on 16 vCPUs (Intel Xeon).", "Together these used 31 vCPU-hours."]}}